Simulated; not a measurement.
{"formula": "Mg2ZnO3", "space_group": "Cmc2_1", "property": "point defect", "of": {"defect": "Mg on Zn's site"}, "method": {"name": "r²SCAN supercell at one k-point, searched from several starting structures in PBEsol, corrected for its size, and set against HSE06's band edges", "program": "VASP 6.6.1, with our DFT code for the band edges and the permittivity, and pydefect 0.10.1 for the correction"}, "notes": ["Charges from +2 to −2 were calculated, in a supercell of 72 atoms whose images lie 9.8 Å apart. There, at one mean-value k-point, away from Γ, VASP relaxed 17 defect structures with PBEsol, and then, with r²SCAN, the best at each charge that the defect held. A relaxation stops, often at its first step in the second functional, once it is predicted to gain under 4 meV more in the first or 8 meV in the second, and that gain is counted. One that runs out of steps may have up to 50 meV left. The size correction (after Kumagai and Oba) uses a static permittivity of 6.1 to 7.3 by axis.", "An electron that might trap itself beside it wasn't sought. Only the nearest neighbours are listed, so longer bonds may be left out. HSE06 often makes so wide a gap too narrow, by a few tenths of an eV or, in the widest, by over 2 eV, so levels may lie further from one edge or both than is given, and one just inside the true gap may be missed. The edges' error also passes into the formation energies of charged states, and of those with a shallow or localised carrier.", "The remaining notes are on the crystal's structure and ground state.", "The gap in r²SCAN is typically 20 to 30% too narrow, by our tests."], "caution": "Some of these results are doubtful; see the notes after them.", "structure": {"cell": {"a": 9.781, "b": 5.645, "c": 5.131}, "sites": [["Mg", "8b", 0.1663, 0.168, 0], ["Zn", "4a", 0, 0.3324, 0.4979], ["O", "4a", 0, 0.3329, 0.8865], ["O", "8b", 0.1677, 0.1648, 0.3856]], "relaxed_in": "r²SCAN", "starting_structure": "a calculated one from the Alexandria database"}, "values": {"host_band_gap_eV": 4.3, "stable_charges": [0], "transition_levels": [], "formation_energy_with_fermi_level_at_valence_band_top_eV": {"0": 0.16}, "formation_energy_with_fermi_level_in_mid_gap_eV": 0.16, "growth_for_these_energies": {"favours_the_defect": "most", "chemical_potentials_from_elements_at_0_K_eV": {"Mg": -2.67, "Zn": 0.0}, "in_equilibrium_with": ["the phases into which the crystal would decompose, in its place", "solid MgO from the Materials Project", "solid ZnO from the Materials Project"]}}, "ground_state": {"method": "r²SCAN", "program": "our DFT code", "energy_above_hull_meV_per_atom": 72, "magnetic_order": "none"}, "notes_on_the_results": {"notes": ["Aligned by the mean electrostatic potential, HSE06's valence-band top lies 0.87 eV below r²SCAN's, and its conduction-band bottom 0.26 eV above r²SCAN's, whose gap is 3.17 eV with the supercell's settings. Unless it is said below, a deep level stays put while those edges move, so its depth changes by that edge's shift.", "At a charge of 0, it has 4 O at 1.97 Å, where Zn had 4 O at 1.98 Å. At a charge of +1 the defect has the localised hole. 37% of its orbital is on one O, with 29% in all on two Zn and 20% in all on three more O nearby. The first O's 2 bonds to Mg, of 1.96 Å, lengthen by 0.08 Å, and its 2 bonds to Zn, of 1.99 Å, change by between −0.01 and +0.05 Å.", "These energies put the crystal 72 meV per atom above its competing phases of other formulas, so it is taken as level with them, which narrows the chemical potentials' range or fixes them.", "The following capture's numbers are only for information, and aren't settled, since the energy of one of its two charges isn't. At a charge of +1 the defect can capture an electron from the conduction-band bottom, which frees 3.92 eV. The atoms then move, by 1.1 amu^½ Å in mass-weighted distance, and give 0.65 eV to phonons, so the emission peaks at 3.27 eV. Of that relaxation, 0.33 eV is the correction for the cell's size, mostly for the ions' polarisation beyond it. The motion and its forces are only those within the cell. By the forces that set off that motion, the phonons' mean energy is 68 meV, and so the Huang–Rhys factor is 9.5. That makes the band 0.49 eV wide at half its height in the cold, and 0.53 eV at 300 K. The two states' parabolas cross 4.1 eV up, which is the classical barrier to capture without light. Any error in HSE06's gap passes into these energies.", "A hole traps itself beside it by 0.38 eV, and in the perfect crystal by 0.38 eV, so the defect hardly binds it, and the energy and levels at a charge of +1 aren't counted.", "These numbers aren't settled, and are only for information. With the Fermi level at the valence-band top, the formation energy came out at 2.15 eV at a charge of +2 and −0.22 eV at +1. A localised carrier's energy is from an orbital of the distorted cell without it, and moves with its band edge from r²SCAN to HSE06. Counted from the valence-band top, the runs put the level (+1/0) at 0.38 eV.", "O₂ is taken as no richer than at 1000 K and 1 bar, and all else is at 0 K. No growth is in equilibrium with so unstable a crystal. Its own atoms' chemical potentials are on average 0.07 eV higher than those that are used, and one element's may be many times that, which would shift the formation energies, but not the levels.", "The remaining notes are on the crystal's structure and ground state.", "Another structure of this formula, one from the Materials Project in space group P-3m1, lies 38 meV per atom below the crystal."], "on_the_method": {"known_error": "This sort of defect wasn't checked systematically, but donors' levels deeper than 0.1 eV were 0.4 eV from measured ones on average, and anion vacancies' 0.6 eV; formation energies were 0.5 eV off for Schottky and Frenkel pairs, nearly all in halides, and a like calculation of neutral oxygen vacancies was 0.8 eV off."}}, "run_times": {"this_property": ["Our DFT code, r²SCAN single point (12 atoms, 72 k-points): 8 s on 4 vCPUs (AMD EPYC).", "Our DFT code, HSE06 single point (12 atoms, 36 k-points): 18 s on 16 vCPUs (AMD EPYC).", "Our DFT code, r²SCAN single point with band energies (12 atoms, 150 k-points, bands at 4 k-points): 12 s on 4 vCPUs (AMD EPYC).", "Our DFT code, r²SCAN DFPT Γ-point phonons, permittivity and Born charges with their ground state (12 atoms, 72 k-points, further k-points of its own for the field's response): 24 s on 16 vCPUs (AMD EPYC).", "pydefect, finite-size charge corrections, 16 runs: 2 to 4 s each on 4 vCPUs (AMD EPYC), summing to 38 s.", "Its runs, timed or not, include those on the perfect crystal, and any on an element, but not those behind its hull of competing phases."]}}